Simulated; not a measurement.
{"formula": "Sr2(CN2)ICl", "space_group": "Cm", "property": "relaxed structure and formation energy", "method": {"name": "r²SCAN", "program": "dft", "known_error": "On compounds other than oxides and halides in our tests, it missed measured formation enthalpies by 0.06 eV per atom and volumes by 1.6% on average. Its competing phases and elements may have used any of our builds. Put on one zero, their energies agreed within 0.13 meV per atom in nine of ten, but about one magnetic run in fifty ended in another state."}, "notes": ["The values with spin–orbit coupling rest on a further run, with no atom moved. All the others leave it out.", "The hull is built from a list of measured and predicted phases of these elements, in the same method. Most of those were relaxed by a learned potential and then loosely by DFT, which in a few left the potential's cell as it was.", "A label such as Sr1 counts that element's sites, in the structure's order.", "Our list of phases has no other structure of this formula, so none was compared.", "The gap in r²SCAN is typically 20 to 30% too narrow, by our tests."], "values": {"formation_energy_eV_per_atom": -1.601, "energy_above_hull_meV_per_atom": 15, "cohesive_energy_eV_per_atom": 4.93, "band_gap_eV": 4.6, "gap_is_direct": false, "least_direct_gap_eV": 4.88, "density_g_per_cm3": 3.56, "volume_Å3_per_atom": 25.16, "magnetic_order": "none", "formation_energy_with_spin_orbit_eV_per_atom": -1.597, "band_gap_with_spin_orbit_eV": 4.57, "least_direct_gap_with_spin_orbit_eV": 4.76, "dimensions_of_bonding": 3, "is_polar": true, "nearest_neighbours_Å": {"C–N": 1.23, "Sr–N": 2.57, "Sr–Cl": 2.97, "Sr–I": 3.34}, "neighbours": {"Sr1": "3 N at 2.57 Å and 3 I (1 at 3.34 and 2 at 3.35 Å) [SrN₃I₃ octahedron, angles 80 to 115°]", "Sr2": "3 N (1 at 2.66 and 2 at 2.68 Å), 3 Cl (2 at 2.97 and 1 at 2.98 Å) and 1 I at 3.52 Å", "C": "2 N at 1.23 Å (180° apart)", "N1 and N2": "1 C at 1.23 Å and 3 Sr at 2.57 to 2.68 Å", "I": "4 Sr (1 at 3.34, 2 at 3.35 and 1 at 3.52 Å)", "Cl": "3 Sr (2 at 2.97 and 1 at 2.98 Å)"}, "shortest_distances_of_other_pairs_Å": {"Sr–C": 3.26}, "lowest_mixture_of_other_formulas": [{"formula": "Sr2(CN2)Cl2", "space_group": "C2/m", "share_of_atoms": 0.5, "formation_energy_eV_per_atom": -1.822, "structure_is_from": "the Materials Project"}, {"formula": "Sr2(CN2)I2", "space_group": "C2/m", "share_of_atoms": 0.5, "formation_energy_eV_per_atom": -1.409, "structure_is_from": "OQMD"}], "energy_above_that_mixture_meV_per_atom": 15}, "structure": {"cell": {"a": 9.608, "b": 4.33, "c": 8.519, "beta": 96.26}, "sites": [["Sr", "2a", 0, 0, 0], ["Sr", "2a", 0.3714, 0, 0.6154], ["C", "2a", 0.683, 0, 0.8189], ["N", "2a", 0.5655, 0, 0.8638], ["N", "2a", 0.8002, 0, 0.7742], ["I", "2a", 0.3195, 0, 0.1997], ["Cl", "2a", 0.0616, 0, 0.5308]], "relaxed_in": "r²SCAN", "before_relaxation": {"source": "a calculated one from the Open Quantum Materials Database", "space_group": "Cm", "cell": {"a": 9.887, "b": 4.312, "c": 8.001, "beta": 96.46}, "sites": [["Sr", "2a", 0, 0, 0], ["Sr", "2a", 0.3704, 0, 0.5959], ["C", "2a", 0.6844, 0, 0.8056], ["N", "2a", 0.5684, 0, 0.851], ["N", "2a", 0.8003, 0, 0.7605], ["I", "2a", 0.3114, 0, 0.1767], ["Cl", "2a", 0.0544, 0, 0.4844]]}}, "notes_on_the_results": {"notes": ["DFT reaches this structure both by itself and after a learned potential has taken the relaxation's first steps. No distortion of lower symmetry was looked for, except any that an order of spins or orbitals brings, so the crystal may be unstable against one.", "Through its 3 N and 3 I, Sr1 shares edges with 4 Sr, and corners with 7 Sr (Sr–I–Sr 104 to 122°). Through its 3 N, 1 I and 3 Cl, Sr2 shares edges with 4 Sr, and corners with 7 Sr. That count leaves out C.", "The formation energy is relative to fcc Sr (ferromagnetic in r²SCAN, unlike the real metal; the moments lower that metal by about 8 meV per Sr atom), graphite, N₂ molecules, solid I₂ and Cl₂ molecules.", "No moments survive from a start with parallel spins.", "The band gap is indirect, from the zone-boundary point k = (1, 0, −0.5) to Γ. The least direct gap lies at Γ. Here k is in the reciprocal axes of the conventional cell."]}, "run_times": {"relaxation_and_ground_state": ["The learned potential PET-MAD, first guess at the structure, which DFT may not use (7 atoms): 19 s on 4 vCPUs (AMD EPYC).", "r²SCAN single point, 4 runs (7 atoms): from 11 s (50 k-points) to 22 s (243 k-points) on 4 vCPUs (Intel Xeon), summing to 66 s.", "r²SCAN relaxation, 3 runs (7 atoms): from 10 s (50 k-points, 2 steps) to 24 s (72 k-points, 6 steps) on 4 vCPUs (Intel Xeon), summing to 52 s.", "r²SCAN single point with band energies, 2 runs (7 atoms, 72 k-points): 18 s (bands at 21 k-points) and 29 s (bands at 107 k-points) on 4 vCPUs (Intel Xeon).", "r²SCAN+SOC single point with band energies (7 atoms, 50 k-points, bands at 12 k-points): 12 s on 16 vCPUs (Intel Xeon).", "Together these used 15 vCPU-minutes."]}}